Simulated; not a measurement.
{"title": "Selective deposition: binding and first reactions of BuSH [butanethiol] on Si(100)-(2×1), with one OH and one H on each dimer, and every OH on the same side of the row", "notation": "A star marks what is bound to the surface.", "series": [{"series": "Selective deposition: BuSH [butanethiol] on each surface", "what_changes": "the surface"}, {"series": "Selective deposition: each inhibitor on Si(100)-(2×1), with one OH and one H on each dimer, and every OH on the same side of the row", "what_changes": "the inhibitor"}], "method": {"slab": "The slab was cut from the bulk crystal, with 7 atomic layers and an H-capped back. The lowest 2 layers and their H are held. The best arrangements from annealing with the learned potential PET-MAD-S were at most 0.01 eV lower in DFT. For this record DFT relaxed all but the 32 held atoms of the slab's 84 (Si₅₆H₂₄O₄), in a periodic cell of 10.87 by 10.87 Å at 90° (1.18 nm²) that is 32.5 Å high.", "dft": "Plane-wave PAW DFT, with a cutoff of 540 eV (around which the plane waves fade out), a 2×2 mesh of k-points shifted from Γ by 0.5 and 0.5 of a step, Gaussian smearing of 0.01 eV and a dipole correction. Each gas is one molecule in a box, at the same cutoff. Structures were converged on r²SCAN+rVV10's own forces, to 0.03 eV/Å unless a doubt says otherwise, by our optimiser, in which a learned potential only chooses the next point. Each energy is then a single point with a search for lower electronic states, magnetic ones included. The values in HSE06-D3(BJ), optB88-vdW, rev-vdW-DF2 and ωB97M-V are such single points on r²SCAN+rVV10's structures, and not those methods' own minima or saddles.", "search_for_poses": "Poses of the whole molecule were proposed by the learned potential PET-MAD-S 1.6.0 and another learned potential, from 240 starts and by brief heating. DFT relaxed 7 of the lowest. The bound state is the lowest that stayed whole, of those and of the reactions' own starts, and a lower one may exist.", "search_for_reactions": "The sorts of reaction were chosen by rule, from the molecule's groups and the face's sites. Each was searched with the potential PET-MAD (PET-MAD-S 1.6, learned from r²SCAN without spin), with D3(BJ) added, from many docked starts at a few sites of each kind and from the lowest poses, by climbing from half-made bonds and by driving them. A second search with a learned potential proposed further paths. DFT followed the likeliest paths of the likeliest sorts, going by their tops and by how firmly their products are held. A product is its own path's, and a lower one may lie at another site. A saddle has a negative curvature in DFT, and was followed down on both sides. No barrier was searched for between the gas, the bound state and a path's own start. A lower path, or another reaction altogether, may exist.", "warnings": "The optimiser's points go through the program's interface for dynamics, which can warn of a trajectory's energy whenever the search jumps to an unrelated structure. A real change of electronic state at a given structure shows against its single point, and is then listed as a doubt.", "states": "All of these are r²SCAN+rVV10's, unless a key names another method. An atom's number is its place in the cell, and a bonded neighbour is any atom within about 1.3 times the sum of the covalent radii, which at a saddle can be a mere contact. Energies count from the surface before the step, with any arriving gas far away. An imaginary wavenumber is from DFT's curvature along a direction that the optimiser's model gave, so its size is a lower limit. Bader's charges are left out where their basins were doubtful, and on a slab with covalent bonds between like atoms, where their signs can mislead. Löwdin's are on another scale, and are too positive by the electrons that their orbitals miss, as their mean shows. A slab's gap and edges are those of the whole thin slab at its k-points, surface states and underside included, so they aren't the material's own. Those points omit Γ, so they can overstate even the slab's gap, and serve only to compare states. Where a molecule has no bound empty level, its LUMO is a state of its box. The dipole is the whole cell's, and is positive where its positive end is on top. Lists of vibrations hold the other atoms still, and so can give a smaller imaginary one. Positions are those of the molecule and the atoms that hold it, with the vacuum along +z."}, "known_errors": ["This method's transition states missed our check against measurements: r²SCAN+rVV10 put 18 of 19, mostly of small molecules on silicon and metals, lower against the gas than experiments do, and was off by 0.38 eV on average (76% of their mean size, or 3.7 decades in a rate at 250 °C), and rev-vdW-DF2 by 0.30 eV (59%). A second check judged r²SCAN+rVV10's mean errors by pass marks that we fixed beforehand. Its measurements are mostly of small molecules, and its desorptions mostly of weakly bound ones, near 200 K. The 55 free-energy barriers to desorption from metals were 22% off, mostly too high, which passes, but is no better than guessing one value for all (rev-vdW-DF2 was 30% off, mostly too low, and misses). Without Au and Ag r²SCAN+rVV10's error is 32%, which would miss. The 31 on bare oxides and graphite were 18% off, which passes (rev-vdW-DF2 was 29% off, and misses). The 20 prefactors of desorption were 1.5 decades off, mostly too high, which only just passes, but is no better than guessing one value for all. The 16 free-energy barriers to a first reaction on metals were 26% off, mostly too low, which misses (rev-vdW-DF2 was 26% off, mostly too low, and misses). The 14 free-energy barriers to a layer's decomposition on metals were 51% off, mostly too high, which misses, and is no better than guessing one value for all (rev-vdW-DF2 was 50% off, and misses). The worst was four times too high, in a perfect layer that left its fragments no free site, and 3 more layers gave no value. The 10 chances that a precursor reacts at a collision were 4.2 decades off, too high in 8, which misses, and is no better than guessing one value for all (rev-vdW-DF2 was 4.0 decades off, too high in 8, and misses). About half of those references are our estimates from the dose that saturates a face, whereas the calculation is for its best site. The 12 chances that H₂ or CH₄ reacts at a collision with a metal were 1.6 decades off, too high in 12, which passes (rev-vdW-DF2 was 1.0 decades off, too high in 10, and passes). The 43 full layers' densities were 27% off, which misses. On metals the outcome was right for 42 of 43 molecules that react on heating, and 18 of 27 that leave whole, which misses. Another 5 of its slowest cases hadn't ended. No rate was checked for a precursor of Mo, Ru or Hf, on a native oxide, or for any precursor on a layer.", "In r²SCAN+rVV10, 39 bound states moved by 0.02 eV on average (1% of the binding), and by 0.2 eV at most. The tops of 34 fastest reactions moved by 0.11 eV (11% of the barrier): four were lower by 0.1 to 0.5 eV, and three were higher, the worst by 0.8 and 1.2 eV. Once a slower reaction's top fell by 0.5 eV, which made it the fastest. Both searches share their potentials and their rules for sites, so they can miss the same path.", "Outside the rates, energies are electronic ones, extrapolated to no smearing, with no zero-point, thermal or entropy terms and no spin–orbit coupling. They hold for this slab and coverage, and the slab's size wasn't varied for this case.", "The face is one ideal slab, without steps, defects or impurities other than any that its description names, and it carries one such molecule in each cell.", "These are calculated steps on ideal slabs, and no forecast of whether or where a film grows, even where the methods agree. A rule that we built on such steps called 22 of 50 published cases of selective deposition rightly (44%), where always saying “no selectivity” gets 25."], "binding": {"value": {"quantity": "adsorption energy, which is negative where it binds. With its sign turned it's the barrier to desorption, if none lies in the way of adsorption", "eV": {"r²SCAN+rVV10": -0.66, "HSE06-D3(BJ)": -0.71, "optB88-vdW": -0.78, "rev-vdW-DF2": -0.65, "ωB97M-V": -0.65}, "agreement": "The slab's 5 methods with dispersion agree on the sign, and span 0.13 eV, or 20% of r²SCAN+rVV10's value."}, "relaxed_poses_above_the_lowest_in_r²SCAN+rVV10_eV": "0.00, 0.01, 0.02, 0.03, 0.07, 0.09, 0.26. These are the relaxations' own energies, before any search for a lower magnetic state.", "held_by": "1 hydrogen bond between its S and the face's H and 1 hydrogen bond between its H and the face's O", "shortest_distances_Å": {"its S to the face's H": 2.19, "its H to the face's O": 2.1}, "states": {"the surface alone": {"bonded_neighbours_Å": {"O73": "H74 0.96, Si49 1.67", "H84": "O83 0.96"}, "loewdin_charges_e": {"O73": -0.75, "H84": 0.43, "mean of all atoms": 0.04}, "gap_eV": {"r²SCAN+rVV10": 1.54, "HSE06-D3(BJ)": 1.99}, "band_edges_from_the_vacuum_eV": {"r²SCAN+rVV10": {"highest_filled": -4.92, "lowest_empty": -3.38}, "HSE06-D3(BJ)": {"highest_filled": -5.22, "lowest_empty": -3.23}}, "dipole_e_Å": 0.22}, "the free molecule": {"bonded_neighbours_Å": {"S89": "H99 1.34, C88 1.82", "H99": "S89 1.34"}, "loewdin_charges_e": {"S89": -0.04, "H99": 0.14, "mean of all atoms": 0.04}, "homo_lumo_gap_eV": {"r²SCAN+rVV10": 5.37, "HSE06-D3(BJ)": 5.76}}, "the bound molecule": {"bonded_neighbours_Å": {"O73": "H74 0.97, Si49 1.67", "H84": "O83 0.99", "S89": "H99 1.35, C88 1.83", "H99": "S89 1.35"}, "loewdin_charges_e": {"O73": -0.74, "H84": 0.37, "S89": -0.01, "H99": 0.16, "mean of all atoms": 0.04}, "gap_eV": {"r²SCAN+rVV10": 1.55, "HSE06-D3(BJ)": 1.99}, "dipole_e_Å": 0.2}}, "vibrations": {"method": "r²SCAN+rVV10, harmonic, with imaginary wavenumbers written as negative", "moving_atoms": "C4H11OS", "zero_point_energy_less_the_reactants_eV": 0.05, "wavenumbers_per_cm": [3707, 3092, 3083, 3071, 3049, 3032, 3027, 3006, 3000, 2995, 2612, 1506, 1502, 1487, 1470, 1463, 1390, 1380, 1328, 1324, 1302, 1243, 1223, 1133, 1077, 1068, 1037, 970, 929, 915, 853, 786, 742, 732, 647, 465, 433, 392, 321, 306, 196, 170, 154, 154, 141, 132, 85, 76, 63, 43, 25]}, "positions_Å": "Si49 3.27 4.97 14.94; O73 2.96 5.56 16.48; H74 3.56 6.28 16.73; O83 -0.30 2.37 16.44; H84 0.08 2.97 17.13; C85 -3.41 7.67 19.09; C86 -2.06 7.47 18.42; C87 -1.42 6.14 18.79; C88 -0.10 5.92 18.07; S89 0.72 4.40 18.66; H90 -4.12 6.89 18.77; H91 -3.34 7.61 20.17; H92 -3.83 8.65 18.84; H93 -1.39 8.29 18.70; H94 -2.17 7.54 17.33; H95 -1.25 6.10 19.87; H96 -2.10 5.32 18.55; H97 0.59 6.75 18.25; H98 -0.25 5.85 16.99; H99 1.87 4.60 18.00"}, "reactions": [{"sort": "condensation of its S–H with the face's O–H group", "equation": "OH* + BuSH → SBu* + H₂O", "reacting_bonds": {"where_the_path's_search_began": "in place of an OH bonded to one Si, with the molecule's hydrogen going straight to the OH", "bonds_to_form": ["H99–O83", "Si56–S89"], "bonds_to_break": ["S89–H99", "Si56–O83"]}, "outcome": "One saddle was found on the path. The product has a lower form, which a learned potential found and DFT relaxed, and the way to it wasn't calculated.", "values": [{"quantity": "barrier, from the bound molecule to the highest saddle", "eV": {"r²SCAN+rVV10": 1.07, "HSE06-D3(BJ)": 1.04, "optB88-vdW": 1.08, "rev-vdW-DF2": 0.99, "ωB97M-V": 1.15}, "agreement": "The slab's 5 methods with dispersion span 0.16 eV, or 15% of r²SCAN+rVV10's value."}, {"quantity": "energy of the highest saddle, from the reactants apart", "eV": {"r²SCAN+rVV10": 0.42, "HSE06-D3(BJ)": 0.33, "optB88-vdW": 0.31, "rev-vdW-DF2": 0.34, "ωB97M-V": 0.5}, "agreement": "The slab's 5 methods with dispersion agree on the sign, and span 0.19 eV, or 45% of r²SCAN+rVV10's value."}, {"quantity": "reaction energy with all the products on the surface, from the reactants apart", "eV": {"r²SCAN+rVV10": -0.61, "HSE06-D3(BJ)": -0.76, "optB88-vdW": -0.71, "rev-vdW-DF2": -0.62, "ωB97M-V": -0.65}, "agreement": "The slab's 5 methods with dispersion agree on the sign, and span 0.15 eV, or 25% of r²SCAN+rVV10's value."}, {"quantity": "reaction energy with the by-product in the gas, from the reactants apart", "eV": {"r²SCAN+rVV10": -0.1, "HSE06-D3(BJ)": -0.28, "optB88-vdW": -0.19, "rev-vdW-DF2": -0.14, "ωB97M-V": -0.12}, "agreement": "The slab's 5 methods with dispersion agree on the sign, and span 0.18 eV, about a value near zero."}, {"quantity": "the same, with the product in its settled form", "eV": {"r²SCAN+rVV10": -0.21, "HSE06-D3(BJ)": -0.4, "optB88-vdW": -0.3, "rev-vdW-DF2": -0.25, "ωB97M-V": -0.24}, "agreement": "The slab's 5 methods with dispersion agree on the sign, and span 0.19 eV, or 90% of r²SCAN+rVV10's value."}, {"quantity": "desorption energy of the by-product, which includes the surface's relaxation afterwards, with no barrier searched for", "eV": {"r²SCAN+rVV10": 0.51, "HSE06-D3(BJ)": 0.48, "optB88-vdW": 0.52, "rev-vdW-DF2": 0.48, "ωB97M-V": 0.53}, "agreement": "The slab's 5 methods with dispersion agree on the sign, and span 0.05 eV, or 10% of r²SCAN+rVV10's value."}], "states": [{"state": "the path's start", "is": "a minimum", "energy_eV": -0.65, "lengths_Å": {"H99–O83": 2.05, "Si56–S89": 4.54, "S89–H99": 1.35, "Si56–O83": 1.67}, "bonded_neighbours_Å": {"Si56": "O83 1.67, Si48 2.35, Si47 2.37, Si51 2.42", "O83": "H84 0.97, Si56 1.67", "S89": "H99 1.35, C88 1.83", "H99": "S89 1.35"}, "loewdin_charges_e": {"Si56": 0.61, "O83": -0.74, "S89": -0.01, "H99": 0.16, "mean of all atoms": 0.04}, "gap_eV": {"r²SCAN+rVV10": 1.55, "HSE06-D3(BJ)": 1.99}, "dipole_e_Å": 0.26}, {"state": "the saddle", "is": "a saddle", "energy_eV": 0.42, "lengths_Å": {"H99–O83": 1.01, "Si56–S89": 2.62, "S89–H99": 2.05, "Si56–O83": 1.86}, "angles_deg": {"S89–H99–O83": 126, "Si56–O83–H99": 103, "H99–S89–Si56": 57, "O83–Si56–S89": 74}, "imaginary_wavenumber_per_cm": 80, "bonded_neighbours_Å": {"Si56": "O83 1.86, Si47 2.40, Si51 2.42, Si48 2.43, S89 2.62", "O83": "H99 1.01, H84 1.01, Si56 1.86", "S89": "C88 1.84, Si56 2.62", "H99": "O83 1.01"}, "loewdin_charges_e": {"Si56": 0.48, "O83": -0.6, "S89": -0.28, "H99": 0.38, "mean of all atoms": 0.04}, "gap_eV": {"r²SCAN+rVV10": 1.55, "HSE06-D3(BJ)": 1.98}, "dipole_e_Å": 0.42}, {"state": "the path's end", "is": "a minimum", "energy_eV": -0.61, "lengths_Å": {"H99–O83": 0.97, "Si56–S89": 2.19, "S89–H99": 2.36, "Si56–O83": 3.81}, "bonded_neighbours_Å": {"Si56": "S89 2.19, Si47 2.36, Si48 2.38, Si51 2.42", "O83": "H99 0.97, H84 0.97", "S89": "C88 1.84, Si56 2.19", "H99": "O83 0.97"}, "loewdin_charges_e": {"Si56": 0.23, "O83": -0.73, "S89": -0.08, "H99": 0.38, "mean of all atoms": 0.04}, "gap_eV": {"r²SCAN+rVV10": 1.55, "HSE06-D3(BJ)": 1.99}, "dipole_e_Å": 0.38}, {"state": "the surface after the step", "is": "a minimum", "lengths_Å": {"Si56–S89": 2.17}, "bonded_neighbours_Å": {"Si56": "S89 2.17, Si47 2.35, Si48 2.37, Si51 2.43", "S89": "C88 1.84, Si56 2.17"}, "loewdin_charges_e": {"Si56": 0.24, "S89": -0.09, "mean of all atoms": 0.04}, "gap_eV": {"r²SCAN+rVV10": 1.54, "HSE06-D3(BJ)": 1.98}, "band_edges_from_the_vacuum_eV": {"r²SCAN+rVV10": {"highest_filled": -4.78, "lowest_empty": -3.24}, "HSE06-D3(BJ)": {"highest_filled": -5.08, "lowest_empty": -3.1}}, "dipole_e_Å": 0.3}, {"state": "the leaving gas", "is": "a molecule of H₂O", "lengths_Å": {"H99–O83": 0.96}, "bonded_neighbours_Å": {"O83": "H99 0.96, H84 0.96", "H99": "O83 0.96"}, "loewdin_charges_e": {"O83": -0.73, "H99": 0.43, "mean of all atoms": 0.04}, "homo_lumo_gap_eV": {"r²SCAN+rVV10": 7.22, "HSE06-D3(BJ)": 7.97}}, {"state": "the settled product", "bonded_neighbours_Å": {"Si56": "S89 2.15, Si47 2.35, Si48 2.37, Si51 2.43", "S89": "C88 1.83, Si56 2.15"}, "loewdin_charges_e": {"Si56": 0.24, "S89": -0.09, "mean of all atoms": 0.04}, "gap_eV": {"r²SCAN+rVV10": 1.57, "HSE06-D3(BJ)": 2.01}, "dipole_e_Å": 0.29}], "vibrations_at_its_top": {"method": "r²SCAN+rVV10, harmonic, with imaginary wavenumbers written as negative", "moving_atoms": "C4H12O2SSi", "zero_point_energy_less_the_reactants_eV": 0.07, "wavenumbers_per_cm": [3788, 3092, 3077, 3068, 3052, 3030, 3019, 3009, 3000, 2997, 2971, 2926, 1499, 1497, 1489, 1481, 1470, 1456, 1396, 1372, 1328, 1316, 1303, 1230, 1229, 1114, 1074, 1062, 1022, 1005, 919, 905, 898, 780, 762, 736, 729, 713, 593, 487, 399, 376, 363, 310, 285, 254, 239, 219, 207, 205, 164, 157, 147, 119, 110, 98, 58, 39, 28, -61]}, "positions_Å": {"the saddle": "Si47 -1.31 1.30 13.87; Si48 1.41 3.91 13.64; Si51 2.30 0.52 14.94; Si56 0.55 2.17 15.10; O83 0.41 3.47 16.43; H84 1.16 4.13 16.56; C85 2.90 -2.97 18.76; C86 2.55 -1.51 19.03; C87 1.31 -1.08 18.25; C88 1.02 0.41 18.34; S89 -0.34 0.93 17.23; H90 2.05 -3.62 19.00; H91 3.15 -3.09 17.70; H92 3.76 -3.30 19.34; H93 3.40 -0.88 18.74; H94 2.39 -1.35 20.10; H95 1.46 -1.34 17.19; H96 0.44 -1.64 18.58; H97 1.92 0.99 18.09; H98 0.74 0.69 19.36; H99 0.12 2.93 17.23", "the surface after the step": "Si47 -1.28 1.27 13.67; Si48 1.43 4.00 13.78; Si51 2.23 0.49 14.93; Si56 0.48 2.17 14.94; C85 1.63 -1.61 19.43; C86 1.76 -0.11 19.25; C87 0.66 0.46 18.37; C88 0.85 1.94 18.07; S89 -0.39 2.58 16.89; H90 0.66 -1.87 19.87; H91 1.70 -2.12 18.46; H92 2.41 -2.01 20.07; H93 2.73 0.13 18.80; H94 1.75 0.39 20.23; H95 0.63 -0.09 17.42; H96 -0.32 0.31 18.84; H97 1.85 2.15 17.67; H98 0.74 2.55 18.97"}}, {"sort": "scission of its S–H bond", "equation": "BuSH → SBu* + H*, by S–H scission, opening one of the face's Si–Si bonds", "reacting_bonds": {"where_the_path's_search_began": "with the molecule's H brought to a Si atom bonded to four Si, and its S to a Si atom bonded to one O and three Si, across the bond between those", "bonds_to_form": ["H99–Si41", "S89–Si49"], "bonds_to_break": ["S89–H99", "Si41–Si49"]}, "outcome": "One saddle was found on the path. The product has a lower form, which a learned potential found and DFT relaxed, and the way to it wasn't calculated. The reaction energy is that form's.", "values": [{"quantity": "barrier, from the bound molecule to the highest saddle", "eV": {"r²SCAN+rVV10": 1.58, "HSE06-D3(BJ)": 1.57, "optB88-vdW": 1.58, "rev-vdW-DF2": 1.51, "ωB97M-V": 1.79}, "agreement": "The slab's 5 methods with dispersion span 0.28 eV, or 18% of r²SCAN+rVV10's value."}, {"quantity": "energy of the highest saddle, from the reactants apart", "eV": {"r²SCAN+rVV10": 0.93, "HSE06-D3(BJ)": 0.86, "optB88-vdW": 0.8, "rev-vdW-DF2": 0.86, "ωB97M-V": 1.14}, "agreement": "The slab's 5 methods with dispersion agree on the sign, and span 0.34 eV, or 37% of r²SCAN+rVV10's value."}, {"quantity": "reaction energy with all the products on the surface, from the reactants apart", "eV": {"r²SCAN+rVV10": -0.43, "HSE06-D3(BJ)": -0.45, "optB88-vdW": -0.54, "rev-vdW-DF2": -0.4, "ωB97M-V": -0.47}, "agreement": "The slab's 5 methods with dispersion agree on the sign, and span 0.14 eV, or 33% of r²SCAN+rVV10's value."}], "notes": ["HSE06-D3(BJ)'s values are less sure, since the program warned of the saddle (dispersion reference change)."], "states": [{"state": "the saddle", "is": "a saddle", "energy_eV": 0.93, "lengths_Å": {"H99–Si41": 2.01, "S89–Si49": 2.29, "S89–H99": 1.47, "Si41–Si49": 3.04}, "angles_deg": {"S89–H99–Si41": 156, "Si49–Si41–H99": 51, "H99–S89–Si49": 75, "Si41–Si49–S89": 78}, "imaginary_wavenumber_per_cm": 523, "bonded_neighbours_Å": {"Si41": "Si37 2.35, Si50 2.35, Si34 2.38", "Si49": "O73 1.72, S89 2.29, Si48 2.36, Si52 2.41", "S89": "H99 1.47, C88 1.83, Si49 2.29", "H99": "S89 1.47"}, "loewdin_charges_e": {"Si41": -0.24, "Si49": 0.66, "S89": 0.2, "H99": 0.11, "mean of all atoms": 0.04}, "gap_eV": {"r²SCAN+rVV10": 1.24, "HSE06-D3(BJ)": 1.65}, "dipole_e_Å": 0.54}, {"state": "the settled product", "bonded_neighbours_Å": {"Si41": "H99 1.50, Si37 2.32, Si34 2.34, Si50 2.36", "Si49": "O73 1.69, S89 2.18, Si48 2.40, Si52 2.42", "S89": "C88 1.84, Si49 2.18", "H99": "Si41 1.50"}, "loewdin_charges_e": {"Si41": 0.12, "Si49": 0.73, "S89": -0.11, "H99": -0.1, "mean of all atoms": 0.04}, "gap_eV": {"r²SCAN+rVV10": 1.65, "HSE06-D3(BJ)": 2.1}, "dipole_e_Å": 0.3}]}], "other_sorts_that_were_searched": [{"sort": "coupling of its S–H with the face's Si–H, which frees H₂", "equation": "Si–H* + BuSH → Si–SBu* + H₂", "outcome": "The potential ranked it behind those above, so DFT didn't follow it."}], "rates": {"about": "Rates are by transition-state theory, from each named method's energies on r²SCAN+rVV10's structures, with a value for each temperature. The spread is the range of the methods' logarithms. rev-vdW-DF2 and optB88-vdW are close kin, so their agreement shows little. Gases are ideal, with their translation, rigid rotation, symmetry number and spin. Calculated vibrations are r²SCAN+rVV10's harmonic ones, of the whole molecule and of the surface's light atoms that it engages. A small imaginary one counts as real, and any under 50 cm⁻¹ is raised to that. Estimated vibrations come from a rule of ours, which turns a gas's rigid motions into soft vibrations and is fitted to calculated ones, so their prefactors are only typical ones. On 919 calculated states, most of them outside that fit, it misses the free energy's thermal part by 12% on average (about 13-fold in a rate at 280 °C), and by far more with bulky ligands, so it's shifted to match a like calculated state where there is one. Every site is taken to cover 0.2 nm², to match the calculated one, to ignore its neighbours and to trap each molecule that strikes it while it's empty. Desorption follows from that by detailed balance. “At once” marks a constant over kT/h, about 10¹³ s⁻¹, where this theory fails and no spread is given. A reaction's rate is how fast an unreacted site is converted for good, if that were its only reaction. A product can fall back until its by-product leaves, or until a further step uses it up, which is assumed to take a second. Only the time that a site spends unreacted is counted, so a rate can exceed that step's. The rate includes the wait for a molecule, so it can't exceed the collisions, and methods that all reach that limit may still differ on the barrier. Tunnelling, other conformers and a weakly bound molecule's free gliding are left out, so the spread isn't the whole error. These are single steps on an ideal face, and not rates of growth.", "celsius": [150, 250, 350, 450], "gas_pressure_Pa": 10, "log10_collisions_with_a_site_per_second": [4.4, 4.4, 4.3, 4.3], "the_whole_molecule": {"vibrations": "calculated", "entropy_of_adsorption_J_per_mol_K_at_250_C_and_1_bar": -185, "desorption": {"log10_prefactor_per_second_at_250_C": 17.8, "arrhenius_activation_energy_eV_at_250_C": {"r²SCAN+rVV10": 0.54, "rev-vdW-DF2": 0.54, "optB88-vdW": 0.66, "HSE06-D3(BJ)": 0.6, "ωB97M-V": 0.54}, "log10_rate_constant_per_second": {"r²SCAN+rVV10": [11.3, 12.6, "at once", "at once"], "rev-vdW-DF2": [11.4, 12.6, "at once", "at once"], "optB88-vdW": [9.9, 11.4, 12.4, 13.1], "HSE06-D3(BJ)": [10.6, 12.0, 12.9, "at once"], "ωB97M-V": [11.4, 12.6, "at once", "at once"], "spread": [1.5, 1.2, null, null]}}, "log10_share_of_sites_taken_if_it_did_not_react": {"r²SCAN+rVV10": [-6.9, -8.2, -9.1, -9.7], "rev-vdW-DF2": [-7.0, -8.3, -9.1, -9.7], "optB88-vdW": [-5.5, -7.0, -8.1, -8.8], "HSE06-D3(BJ)": [-6.2, -7.7, -8.6, -9.3], "ωB97M-V": [-7.0, -8.3, -9.1, -9.7], "spread": [1.5, 1.3, 1.0, 0.9]}}, "reactions": [{"equation": "OH* + BuSH → SBu* + H₂O", "vibrations": "calculated", "over_its_transition_state_from_the_bound_molecule": {"log10_prefactor_per_second_at_250_C": 11.9, "arrhenius_activation_energy_eV_at_250_C": {"r²SCAN+rVV10": 1.08, "rev-vdW-DF2": 1.0, "optB88-vdW": 1.09, "HSE06-D3(BJ)": 1.05, "ωB97M-V": 1.15}, "log10_rate_constant_per_second": {"r²SCAN+rVV10": [-1.0, 1.5, 3.2, 4.4], "rev-vdW-DF2": [0.0, 2.3, 3.8, 4.9], "optB88-vdW": [-1.1, 1.4, 3.1, 4.3], "HSE06-D3(BJ)": [-0.6, 1.8, 3.4, 4.6], "ωB97M-V": [-1.8, 0.8, 2.6, 3.8], "spread": [1.8, 1.5, 1.2, 1.1]}}, "log10_reverse_rate_constant_per_second": {"r²SCAN+rVV10": [0.2, 2.4, 3.9, 5.0], "rev-vdW-DF2": [1.1, 3.1, 4.5, 5.5], "optB88-vdW": [0.4, 2.5, 4.0, 5.1], "HSE06-D3(BJ)": [-0.5, 1.8, 3.4, 4.5], "ωB97M-V": [-1.1, 1.3, 3.0, 4.2], "spread": [2.2, 1.8, 1.5, 1.3]}, "desorption_of_its_by_product": {"log10_prefactor_per_second_at_250_C": 15.9, "arrhenius_activation_energy_eV_at_250_C": {"r²SCAN+rVV10": 0.4, "rev-vdW-DF2": 0.37, "optB88-vdW": 0.41, "HSE06-D3(BJ)": 0.37, "ωB97M-V": 0.42}, "log10_rate_constant_per_second": {"r²SCAN+rVV10": [11.1, 12.0, 12.7, 13.1], "rev-vdW-DF2": [11.6, 12.4, 13.0, "at once"], "optB88-vdW": [11.0, 12.0, 12.6, 13.0], "HSE06-D3(BJ)": [11.5, 12.4, 13.0, "at once"], "ωB97M-V": [11.0, 11.9, 12.6, 13.0], "spread": [0.6, 0.5, 0.4, null]}}, "log10_chance_that_a_colliding_molecule_reacts_before_it_leaves": {"r²SCAN+rVV10": [-12.3, -11.1, -10.2, -9.6], "rev-vdW-DF2": [-11.4, -10.4, -9.6, -9.1], "optB88-vdW": [-11.0, -10.0, -9.3, -8.8], "HSE06-D3(BJ)": [-11.2, -10.2, -9.5, -9.0], "ωB97M-V": [-13.2, -11.9, -10.9, -10.2], "spread": [2.2, 1.9, 1.6, 1.4]}, "log10_rate_per_site_per_second_if_it_were_the_only_reaction": {"r²SCAN+rVV10": [-7.8, -6.7, -5.9, -5.3], "rev-vdW-DF2": [-7.0, -6.0, -5.3, -4.8], "optB88-vdW": [-6.5, -5.6, -5.0, -4.5], "HSE06-D3(BJ)": [-6.8, -5.9, -5.2, -4.7], "ωB97M-V": [-8.8, -7.5, -6.5, -5.9], "spread": [2.3, 1.9, 1.5, 1.4]}}, {"equation": "BuSH → SBu* + H*, by S–H scission, opening one of the face's Si–Si bonds", "note": "By r²SCAN+rVV10 at 350 °C its product mostly falls back, so its rate rests on the assumed further step, and would be higher if that is quicker.", "vibrations": "calculated and estimated", "over_its_transition_state_from_the_bound_molecule": {"log10_prefactor_per_second_at_250_C": 11.9, "log10_rate_constant_per_second": {"r²SCAN+rVV10": [-7.0, -3.4, -1.0, 0.8], "rev-vdW-DF2": [-6.1, -2.7, -0.4, 1.3], "optB88-vdW": [-7.0, -3.4, -0.9, 0.8], "HSE06-D3(BJ)": [-6.8, -3.3, -0.8, 0.9], "ωB97M-V": [-9.5, -5.4, -2.6, -0.6], "spread": [3.4, 2.7, 2.2, 1.9]}}, "log10_rate_per_site_per_second_if_it_were_the_only_reaction": {"r²SCAN+rVV10": [-13.9, -11.8, -11.8, -12.3], "rev-vdW-DF2": [-13.1, -11.7, -12.1, -12.5], "optB88-vdW": [-12.4, -10.6, -10.9, -11.5], "HSE06-D3(BJ)": [-13.1, -11.3, -11.7, -12.1], "ωB97M-V": [-16.4, -13.6, -11.9, -12.0], "spread": [4.0, 3.0, 1.2, 1.0]}}]}, "run_times": ["placing of the adsorbate's starts, by geometry alone: 4 s on 4 vCPUs (AMD EPYC).", "relaxations with a learned potential, and not DFT, 2 runs (99 atoms): 3 to 39 s each on one shared H100.", "anneals by molecular dynamics, and relaxations with a learned potential, and not DFT, 3 runs (96 to 99 atoms): 45 to 73 s each on one shared H100.", "search for poses with the learned potential PET-MAD-S 1.6.0 and D3 (99 atoms): 1,325 s on 16 vCPUs (AMD EPYC).", "r²SCAN+rVV10 relaxation, with the learned potential PET-MAD choosing the steps, 14 runs (84 to 99 atoms): 45 to 142 s each on 16 vCPUs (AMD EPYC, Intel Xeon).", "r²SCAN+rVV10 single point, with a search for lower electronic states, 14 runs (84 to 99 atoms): 69 to 258 s each on 16 vCPUs (AMD EPYC, Intel Xeon).", "r²SCAN+rVV10 relaxation of a molecule in the DFT code, with the learned potential PET-MAD choosing the steps, 2 runs (3 to 15 atoms): 13 to 25 s each on 8 vCPUs (AMD EPYC).", "r²SCAN+rVV10 single point of a molecule in the DFT code, with a search for lower electronic states, 2 runs (3 to 15 atoms): 36 to 37 s each on 8 vCPUs (AMD EPYC, Intel Xeon).", "search for the step's paths with the learned potential PET-MAD and D3(BJ), 3 runs (99 atoms): 1,871 to 3,568 s each on 16 vCPUs (AMD EPYC, Intel Xeon).", "first guesses at the step's saddles with the learned potential PET-MAD and D3(BJ), 3 runs (99 atoms): 192 to 415 s each on 16 vCPUs (AMD EPYC, Intel Xeon).", "searches for saddles and their ends with a learned potential, and not DFT, 9 runs (99 atoms): 40 to 331 s each on one shared H100.", "turning groups about their bonds, with no energies, 3 runs: 3 s each on 4 vCPUs (AMD EPYC).", "checks of the proposed structures with the learned potential PET-MAD and D3(BJ), 3 runs (99 atoms): 86 to 131 s each on 8 vCPUs (AMD EPYC).", "r²SCAN+rVV10 search for saddles and their ends in the DFT code, with the learned potential PET-MAD choosing the steps, 2 runs (99 atoms): 836 to 903 s each on 32 vCPUs (AMD EPYC).", "rev-vdW-DF2 single point, with a search for lower electronic states, 4 runs (84 to 99 atoms): 84 to 139 s each on 16 vCPUs (Intel Xeon).", "optB88-vdW single point, with a search for lower electronic states, 4 runs (84 to 99 atoms): 53 to 123 s each on 16 vCPUs (AMD EPYC, Intel Xeon).", "HSE06-D3(BJ) single point, with a search for lower electronic states, 4 runs (84 to 99 atoms): 362 to 750 s each on 16 vCPUs (AMD EPYC, Intel Xeon).", "ωB97M-V single point, with a search for lower electronic states, 4 runs (84 to 99 atoms): 1,022 to 4,290 s each on 16 vCPUs (AMD EPYC, Intel Xeon).", "rev-vdW-DF2 single point of a molecule in the DFT code, with a search for lower electronic states, 2 runs (3 to 15 atoms): 10 to 18 s each on 8 vCPUs (AMD EPYC).", "optB88-vdW single point of a molecule in the DFT code, with a search for lower electronic states, 2 runs (3 to 15 atoms): 16 to 18 s each on 8 vCPUs (AMD EPYC).", "HSE06-D3(BJ) single point of a molecule in the DFT code, with a search for lower electronic states, 2 runs (3 to 15 atoms): 10 to 21 s each on 8 vCPUs (AMD EPYC).", "ωB97M-V single point of a molecule in the DFT code, with a search for lower electronic states, 2 runs (3 to 15 atoms): 30 to 61 s each on 8 vCPUs (AMD EPYC).", "rev-vdW-DF2 single points on 4 structures in the DFT code, with a search for lower electronic states (99 atoms): 845 s on 16 vCPUs (Intel Xeon).", "optB88-vdW single points on 4 structures in the DFT code, with a search for lower electronic states (99 atoms): 207 s on 16 vCPUs (AMD EPYC).", "HSE06-D3(BJ) single points on 4 structures in the DFT code, with a search for lower electronic states (99 atoms): 4,485 s on 16 vCPUs (Intel Xeon).", "ωB97M-V single points on 4 structures in the DFT code, with a search for lower electronic states (99 atoms): 5,314 s on 16 vCPUs (AMD EPYC).", "rev-vdW-DF2 single points on 3 structures in the DFT code, with a search for lower electronic states (99 atoms): 278 s on 16 vCPUs (AMD EPYC).", "optB88-vdW single points on 3 structures in the DFT code, with a search for lower electronic states (99 atoms): 239 s on 16 vCPUs (AMD EPYC).", "HSE06-D3(BJ) single points on 3 structures in the DFT code, with a search for lower electronic states (99 atoms): 953 s on 16 vCPUs (AMD EPYC).", "ωB97M-V single points on 3 structures in the DFT code, with a search for lower electronic states (99 atoms): 4,666 s on 16 vCPUs (AMD EPYC).", "r²SCAN+rVV10 force constants by finite differences in the DFT code, 11 runs (84 to 99 atoms): 251 to 2,355 s each on 16 vCPUs (AMD EPYC, Intel Xeon).", "r²SCAN+rVV10 force constants by finite differences in the DFT code, 2 runs (3 to 15 atoms): 139 to 478 s each on 8 vCPUs (AMD EPYC, Intel Xeon)."]}